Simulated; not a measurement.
{"formula": "CdZnS2", "space_group": "Pmc2_1", "property": "point defect", "of": {"defect": "F on S's site", "site": ["S", "2b", 0.5, 0.3533, 0.8548]}, "method": {"name": "r²SCAN supercell at one k-point, searched from several starting structures in PBEsol, corrected for its size, and set against HSE06's band edges", "program": "VASP 6.6.1, with our DFT code for the band edges and the permittivity, and pydefect 0.10.1 for the correction", "known_error": "Twenty donors' levels were 0.15 eV from measured ones on average, but the seven deeper than 0.1 eV were 0.4 off and the worst 1.4; formation energies were 0.5 eV off for Schottky and Frenkel pairs, nearly all in halides, and a like calculation of neutral oxygen vacancies was 0.8 eV off."}, "notes": ["The remaining notes are on the crystal's structure and ground state.", "The gap in r²SCAN is typically 20 to 30% too narrow, by our tests."], "caution": "Some of these results are doubtful; see the notes after them.", "structure": {"cell": {"a": 3.951, "b": 6.937, "c": 6.516}, "sites": [["Cd", "2a", 0, 0.1718, 0], ["Zn", "2b", 0.5, 0.338, 0.4961], ["S", "2a", 0, 0.1803, 0.3903], ["S", "2b", 0.5, 0.3533, 0.8548]], "relaxed_in": "r²SCAN", "starting_structure": "a calculated one from the Alexandria database"}, "values": {"host_band_gap_eV": 2.62, "stable_charges": null, "transition_levels": [{"charges": "+1/0", "above_valence_band_eV": null, "below_conduction_band_eV": null}, {"charges": "0/-1", "above_valence_band_eV": null, "below_conduction_band_eV": null}], "formation_energy_with_fermi_level_at_valence_band_top_eV": {"+1": -0.73, "0": null, "-1": 3.32}, "formation_energy_with_fermi_level_in_mid_gap_eV": null, "growth_for_these_energies": {"favours_the_defect": "most", "chemical_potentials_from_elements_at_0_K_eV": {"F": -3.74, "S": -1.62}, "in_equilibrium_with": ["the phases into which the crystal would decompose, in its place", "elemental Cd", "solid CdS from the Materials Project", "solid CdF₂ from the Materials Project"]}, "unpaired_electrons": {"+1": 0, "0": 1, "-1": 0}}, "ground_state": {"method": "r²SCAN", "program": "our DFT code", "energy_above_hull_meV_per_atom": 13, "magnetic_order": "none"}, "notes_on_the_results": {"notes": ["Charges from +1 to −1 were calculated, in a supercell of 48 atoms whose images lie 9.5 Å apart. There, at one mean-value k-point, away from Γ, VASP relaxed 13 defect structures with PBEsol, and then, with r²SCAN, the best at each charge that the defect held. A relaxation stops, often at its first step in the second functional, once it is predicted to gain under 4 meV more in the first or 8 meV in the second, and that gain is counted. One that runs out of steps may have up to 50 meV left. The size correction (after Kumagai and Oba) uses a static permittivity of 8.6 to 9.1 by axis. Of two sites it is on the one that is lowest at a charge of +1, by 0.17 eV in PBEsol. Its other charges were started only there, and on another site its levels may differ.", "Aligned by the mean electrostatic potential, HSE06's valence-band top lies 0.42 eV below r²SCAN's, and its conduction-band bottom 0.19 eV above r²SCAN's, whose gap is 2.01 eV with the supercell's settings. Unless it is said below, a deep level stays put while those edges move, so its depth changes by that edge's shift.", "At a charge of +1, it has 1 Zn at 2.12 Å and 2 Cd at 2.37 Å, where S had 2 Zn at 2.34 Å and 2 Cd at 2.53 Å (of which 1 Zn is now 3.46 Å away), and lies 0.6 Å off the site. At a charge of −1, it has 2 Zn at 2.01 Å, where S had 2 Zn at 2.34 Å and 2 Cd at 2.53 Å (of which 2 Cd are now 2.87 Å away), and lies 1.1 Å off the site. At a charge of 0 the defect has the localised electron. It is shared by two Cd, which close from 3.91 to 3.17 Å and hold 20% of its orbital each.", "These energies put the crystal 13 meV per atom above its competing phases of other formulas, which is within the functional's error, so it is taken as level with them, which narrows the chemical potentials' range or fixes them.", "The following capture's numbers are only for information, and aren't settled, since the energy of one of its two charges isn't. At a charge of 0 the defect can capture a hole from the valence-band top, which frees 2.01 eV. The atoms then move, by 9.3 amu^½ Å in mass-weighted distance, and give 1.09 eV to phonons, so the emission peaks at 0.92 eV. Of that relaxation, 0.12 eV is the correction for the cell's size, mostly for the ions' polarisation beyond it. The motion and its forces are only those within the cell. By the forces that set off that motion, the phonons' mean energy is 19 meV, and so the Huang–Rhys factor is 57. That makes the band 0.34 eV wide at half its height in the cold, and 0.57 eV at 300 K. The two states' parabolas cross 0.19 eV up, which is the classical barrier to capture without light. Any error in HSE06's gap passes into these energies.", "At a charge of 0 the electron is loosely trapped. In our tests such ones came out up to 1.1 eV deeper than in HSE06, so that charge's energy and levels aren't settled. That charge may be the lowest in mid-gap, so the energy there isn't settled.", "These numbers aren't settled, and are only for information. The charges that came out stable are +1, 0 and −1. With the Fermi level at the valence-band top, the formation energy came out at 1.27 eV at a charge of 0. A localised carrier's energy is from an orbital of the distorted cell without it, and moves with its band edge from r²SCAN to HSE06. Counted from the valence-band top, the runs put the level (+1/0) at 2.01 eV and the level (0/−1) at 2.05 eV. In mid-gap the formation energy came out at 0.57 eV.", "F₂ is taken as no richer than at 1000 K and 1 bar, and all else is at 0 K. With the Fermi level less than 0.73 eV above the valence-band top its energy is below zero, so it would form until it had pushed the Fermi level back.", "Only the nearest neighbours are listed, so longer bonds may be left out. HSE06 often makes so wide a gap too narrow, by a few tenths of an eV or, in the widest, by over 2 eV, so levels may lie further from one edge or both than is given, and one just inside the true gap may be missed. The edges' error also passes into the formation energies of charged states, and of those with a shallow or localised carrier.", "Another form of this crystal is 5 meV per atom lower, so this one may be unstable to a distortion that this supercell can't hold."]}, "run_times": {"this_property": ["Our DFT code, r²SCAN single point (8 atoms, 54 k-points): 10 s on 4 vCPUs (AMD EPYC).", "Our DFT code, HSE06 single point (8 atoms, 54 k-points): 39 s on 16 vCPUs (AMD EPYC).", "Our DFT code, r²SCAN single point with band energies (8 atoms, 108 k-points, bands at 4 k-points): 12 s on 4 vCPUs (AMD EPYC).", "Our DFT code, r²SCAN DFPT Γ-point phonons, permittivity and Born charges with their ground state (8 atoms, 90 k-points, further k-points of its own for the field's response): 36 s on 16 vCPUs (AMD EPYC).", "pydefect, finite-size charge corrections, 14 runs: 2 to 3 s each on 4 vCPUs (Intel Xeon), summing to 29 s.", "Its runs, timed or not, include those on the perfect crystal, and any on an element, but not those behind its hull of competing phases."]}}